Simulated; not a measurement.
{"formula": "NiRhIrPd", "space_group": "P4mm", "property": "magnetocrystalline anisotropy and orbital moments", "method": {"name": "r²SCAN with spin–orbit coupling, in the projected form, by second variation, summed by tetrahedra", "program": "dft", "known_error": "On 20 ferromagnetic metals in our tests, given their measured structures and orders, it had the measured easy direction for 16 and the anisotropy constant within a factor of two for 10, but another order can reverse its sign. r²SCAN has no unique form for spins that can tilt. On 60 random magnets with small cells, in the DFT code but with smearing, older PAW data and coarser k-meshes, the spin–orbit part in its multicollinear form, which we trust less, differed from the projected form's by a median of 21%, and had the other sign for 6. In the projected form, second variation came within 10% of self-consistent runs for 56 of the 58 of those that had both."}, "notes": ["With so heavy an element, second variation can be a third off a self-consistent result.", "The anisotropy is for 0 K, and includes the dipolar energy. We haven't tested the orbital moments against measurements.", "The remaining notes are on the crystal's structure and ground state.", "r²SCAN can give a metal moments that are too large, or that the real one lacks, and can choose the wrong order."], "caution": "The crystal's structure or ground state is in some doubt; see the notes after the results.", "structure": {"cell": {"a": 2.701, "c": 7.352}, "sites": [["Ni", "1a", 0, 0, 0], ["Rh", "1a", 0, 0, 0.4823], ["Ir", "1b", 0.5, 0.5, 0.2307], ["Pd", "1b", 0.5, 0.5, 0.7556]], "relaxed_in": "r²SCAN", "starting_structure": "a calculated one from the Alexandria database"}, "values": {"anisotropy_constant_MJ_per_m3": 1.3, "anisotropy_energy_meV_per_magnetic_atom": 0.44, "easy_axis": "c", "direction_is_clear_of_the_k_point_error": true, "orbital_moments_μB": {"spins along c": {"Ni": 0.032, "Rh": 0.015, "Ir": 0.027, "Pd": 0.028}, "spins along a": {"Ni": 0.036, "Rh": 0.012, "Ir": 0.011, "Pd": 0.024}}}, "ground_state": {"method": "r²SCAN", "program": "dft", "energy_above_hull_meV_per_atom": 51, "magnetic_order": "antiferromagnetic", "kind_of_order_is_decided_in_this_method": false}, "notes_on_the_results": {"notes": ["In the calculated order, spins are parallel out to 6.04 Å, and opposed in all of the Ni–Ni pairs at 7.35 Å and in none at 7.64 Å. The real crystal's pattern can be another.", "Spin–orbit coupling is added to the collinear state by second variation. In r²SCAN the spin moments within atomic spheres are Ni ±0.73, Rh ±0.30, Ir ±0.17, Pd ±0.26 μB. The magnetic atoms are taken to be those of Ni.", "The easy axis is c. Spins at right angles to it, along a, cost 0.44 meV per magnetic atom more, so K = 1.30 MJ/m³, to within about 0.10 from the k-points and how they are summed.", "In meV per magnetic atom, the energy along a less that along c is made of +0.384 from spin–orbit coupling in second variation with smearing, +0.067 from removing the smearing and −0.014 from the dipolar fields between the atoms (without a sample's shape). Half the change in each element's spin–orbit energy is Ni −0.065, Rh +0.067, Ir +0.165, Pd +0.131. That splits what two elements cause together equally between them, and would add up to the first part if second order were exact.", "Orbital moments are means over a site's atoms, projected on orthogonalised (Löwdin) atomic orbitals, in second variation, and positive where parallel to the atom's spin.", "The dipolar part is summed over the spin density of the run without spin–orbit coupling. It leaves out each atom's field on itself, taking an atom to be all the points that lie nearest to it.", "In its projected form, r²SCAN sees the spin density only along the direction that is being tested, so a tilt of the spins away from that direction has no exchange field.", "The finest k-mesh has 10,800 points. The directions' energies are summed on it by tetrahedra, which have no smearing but converge more slowly with the k-mesh. The density, the spin and orbital moments and the elements' shares have a Gaussian smearing of 0.1 eV. The PAW data and the cutoff, of 627 eV, are the defaults of the DFT code.", "The remaining notes are on the crystal's structure and ground state.", "The magnetic order is undecided, since the lowest states are too close to rank with confidence."]}, "run_times": {"this_property": ["r²SCAN single point (8 atoms, 400 k-points, spin-polarised): 29 s on 4 vCPUs (Intel Xeon).", "NumPy and SciPy, dipolar sum over the spin density: 3 s on 4 vCPUs (Intel Xeon).", "r²SCAN single point with force-theorem magnetic anisotropy, continued from the converged state, 2 runs (8 atoms, 400 k-points, spin-polarised): 5.9 min (3,200-point k-mesh for the non-self-consistent bands) and 13 min (10,800-point k-mesh for the non-self-consistent bands) on 4 vCPUs (Intel Xeon).", "Together these used 80 vCPU-minutes."]}}